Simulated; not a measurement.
{"formula": "MgRuPtSn", "space_group": "Pmmm", "property": "band gap", "method": {"name": "HSE06, without phonons or spin–orbit coupling", "program": "dft", "known_error": "In our tests HSE06 closed several narrow gaps, of up to 0.3 eV, and an optical one of 0.75 eV. A zero can also be false where the real crystal has a lower symmetry."}, "notes": ["An atomic sphere holds only a third to three quarters of a 4d or 5d ion's spin."], "caution": "The crystal's structure or ground state is in some doubt; see the notes after the results.", "values": {"band_gap_eV": 0.0, "sizes_of_the_largest_moments_within_atomic_spheres_μB": {"Ru": 0.2}}, "structure": {"cell": {"a": 3.394, "b": 4.28, "c": 4.411}, "sites": [["Mg", "1a", 0, 0, 0], ["Ru", "1d", 0.5, 0, 0.5], ["Pt", "1f", 0.5, 0.5, 0], ["Sn", "1g", 0, 0.5, 0.5]], "relaxed_in": "r²SCAN", "starting_structure": "a calculated one from the Alexandria database"}, "ground_state": {"method": "r²SCAN", "program": "dft", "energy_above_hull_meV_per_atom": 86, "band_gap_eV": 0.0, "band_gap_with_spin_orbit_eV": 0.0, "magnetic_order": "ferromagnetic", "kind_of_order_is_decided_in_this_method": false}, "notes_on_the_results": {"notes": ["Neither spin has a gap at the Fermi level in HSE06.", "The remaining notes are on the crystal's structure and ground state.", "DFT often gives a metal weak moments that the real one lacks, so this one's may not be real.", "The moments vanish in a run with spin–orbit coupling, so the magnetic order that is given may exist only without it."]}, "run_times": {"this_property": ["HSE06 single point with band energies (4 atoms, 250 k-points, bands at 11 k-points, spin-polarised): 15 s on 16 vCPUs (AMD EPYC)."]}}